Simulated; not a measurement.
{"formula": "Ga3AlN4", "space_group": "P-43m", "property": "Seebeck coefficient against doping and temperature", "of": {"carriers": "holes"}, "method": {"name": "Boltzmann equation at a constant relaxation time, on HSE06's bands with spin–orbit coupling, as our own script fitted them to its levels and r²SCAN's", "program": "The DFT code and BoltzTraP2 26.3.1"}, "notes": ["BoltzTraP2 interpolated the bands from 173 k-points that symmetry leaves distinct, and misses further points near the edges by about 1 meV.", "Each mass is that of one parabolic band with as many holes and the same conductivity or Seebeck coefficient.", "While one sign of carrier conducts, the coefficient depends on how the relaxation time changes with energy, and not on its length. The second set of values has scattering in proportion to the density of states, which in doped crystals missed measurements by more, nearly always falling short, and sometimes had the wrong sign.", "Doping only moves the Fermi level in the static crystal's bands, which is crude at 10²¹ per cm³. Phonon drag and polarons are left out, and whether the crystal can be so doped or so heated isn't calculated.", "The remaining notes are on the crystal's structure and ground state.", "The gap in r²SCAN is typically 20 to 30% too narrow, by our tests."], "caution": "Some of these results are doubtful; see the notes after them.", "structure": {"cell": {"a": 4.466}, "sites": [["Ga", "3c", 0, 0.5, 0.5], ["Al", "1a", 0, 0, 0], ["N", "4e", 0.2447, 0.2447, 0.2447]], "relaxed_in": "r²SCAN", "starting_structure": "a calculated one from the Open Quantum Materials Database"}, "values": {"net_doping_per_cm3": [1e+18, 1e+19, 1e+20, 1e+21], "seebeck_coefficient_microvolt_per_K": {"300 K": [668, 469, 274, 101], "600 K": [750, 552, 354, 166], "900 K": [799, 600, 403, 210]}, "seebeck_coefficient_with_scattering_by_density_of_states_microvolt_per_K": {"300 K": [616, 419, 231, 78], "600 K": [710, 512, 316, 135], "900 K": [760, 561, 364, 175]}, "conductivity_over_relaxation_time_1e18_per_ohm_m_s": {"300 K": [0.026, 0.26, 2.6, 26], "600 K": [0.026, 0.26, 2.6, 26], "900 K": [0.026, 0.26, 2.6, 26]}, "fermi_level_below_the_valence_band_top_eV": {"300 K": [-0.13, -0.07, -0.01, 0.09], "600 K": [-0.32, -0.2, -0.08, 0.07], "900 K": [-0.53, -0.35, -0.17, 0.04]}, "conductivity_mass_in_electron_masses": {"300 K": [1.1, 1.1, 1.1, 1.1], "600 K": [1.1, 1.1, 1.1, 1.1], "900 K": [1.1, 1.1, 1.1, 1.1]}, "seebeck_mass_in_electron_masses": {"300 K": [3.9, 3.9, 3.8, 3.6], "600 K": [3.6, 3.6, 3.6, 3.6], "900 K": [3.5, 3.5, 3.5, 3.5]}, "highest_power_factor_over_relaxation_time_1e10_W_per_m_K2_s": {"300 K": 29, "600 K": 72, "900 K": 110}, "doping_at_that_power_factor_per_cm3": {"300 K": 5e+20, "600 K": 1e+21, "900 K": 1e+21}, "seebeck_coefficient_at_that_power_factor_microvolt_per_K": {"300 K": 144, "600 K": 166, "900 K": 210}, "gap_of_these_bands_eV": 3.62}, "ground_state": {"method": "r²SCAN", "program": "dft", "energy_above_hull_meV_per_atom": 12, "magnetic_order": "none"}, "notes_on_the_results": {"notes": ["The bands are r²SCAN's, corrected by a fit to HSE06's own levels at 56 k-points. Near the edges the fit misses a point that is left out of it by about 2 meV, on average.", "The bands have a gap of 3.62 eV, against a gap of 2.81 eV in r²SCAN with spin–orbit coupling.", "Within 0.3 eV of their top, the valence bands have maxima at Γ (one valley, shared by 2 bands) and at Γ (one valley, 0.02 eV lower).", "The highest power factor is sought among the dopings of 10¹⁷ to 10²¹ per cm³ that give the coefficient the carriers' own sign, and leave the Fermi level within 0.5 eV of the gap. At 600 and 900 K it is still rising at one of those limits.", "The remaining notes are on the crystal's structure and ground state.", "Another structure of this formula, one from the Materials Project in space group Pm, lies 8 meV per atom below the crystal."], "on_the_method": {"known_error": "In our only tests with gaps over 1 eV in r²SCAN, on three oxides and TiCoSb, whose gaps reach 2.2 eV, it fell short of all 14 measured coefficients, typically by a third."}}, "run_times": {"this_property": ["r²SCAN+SOC single point with band energies, 3 runs (8 atoms, 5×5×5 k-mesh): from 8 s (bands at 8 k-points) to 12 s (bands at 28 k-points) on 4 vCPUs (AMD EPYC), summing to 31 s.", "r²SCAN+SOC single point with band energies, 2 runs (8 atoms, 5×5×5 k-mesh): 11 s (bands at 71 k-points) and 13 s (bands at 96 k-points) on 16 vCPUs (AMD EPYC).", "Gaussian-process model of a hybrid's correction to the bands, 3 runs: 1 to 2 s each on 4 vCPUs, summing to 5 s.", "HSE06+SOC single point with band energies, 2 runs (8 atoms, 54 k-points, light settings): 62 s (bands at 20 k-points) and 66 s (bands at 28 k-points) on 16 vCPUs (AMD EPYC).", "BoltzTraP2, band interpolation and Boltzmann transport (8 atoms, 18 bands, 173 irreducible k-points): 10 s on 4 vCPUs (AMD EPYC).", "BoltzTraP2, band interpolation and search for valleys (8 atoms, 18 bands, 173 irreducible k-points): 4 s on 4 vCPUs (AMD EPYC).", "Together these used 44 vCPU-minutes."]}}